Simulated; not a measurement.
{"property": "capture of carriers at a defect's level", "host": "Hf₀.₅Zr₀.₅O₂ in hafnia's polar orthorhombic form, with Hf and Zr in alternate (001) planes", "formula": "HfZrO4", "space_group": "Pc", "defect": "La on a site of Hf next to an interstitial H", "symbol": "La_Hf–H_i", "level": "(+1/0)", "series": ["Capture at the levels of La_Hf–H_i in Hf₀.₅Zr₀.₅O₂ in hafnia's polar orthorhombic form, with Hf and Zr in alternate (001) planes", "Capture at the (+1/0) level of La_Hf in Hf₀.₅Zr₀.₅O₂ in hafnia's polar orthorhombic form, with Hf and Zr in alternate (001) planes, alone and with a neighbouring defect", "Capture at the (+1/0) level of H_i in Hf₀.₅Zr₀.₅O₂ in hafnia's polar orthorhombic form, with Hf and Zr in alternate (001) planes, alone and with a neighbouring defect"], "method": "Every value is calculated by DFT, and not measured, in our plane-wave PAW DFT code. Each is under its method's name: the screened hybrid HSE06; DD-r²SCAN, which is r²SCAN with a share of 1/ε∞ = 0.205 of unscreened exact exchange; the middle-range hybrid HISS; or plain r²SCAN, whose gap is too narrow. The cell has 144 sites, on r²SCAN's lattice, with one mean-value k-point and smooth cutoffs centred on 510 eV (HSE06 and HISS) and 540 eV (DD-r²SCAN and r²SCAN). Each charge's start came from a search of many sites, shapes and spins in r²SCAN and HSE06, on an earlier build. HSE06 relaxed those starts. To find two states that a downhill path joins, one charge's structure is then given the other charge and relaxed. Each method relaxed both states at those spins, and followed each along the line through the minima, with closed shells kept unpolarised. Lower electronic states were searched for at both minima's structures, and not at the other points. The points take a looser SCF tolerance than the default, which moved a test's energy by under 0.2 meV. Where the carrier leaves its orbital on the defect, the difference of the two curves is extended as a straight line. Levels have Kumagai and Oba's correction (Phys. Rev. B 89, 195205), and count from that method's own band edges. The ions beyond the cell are added, as a second vibration that a point charge displaces, to the relaxation energies, Huang–Rhys factors, light, barriers and cross-sections. Cross-sections follow Alkauskas, Yan and Van de Walle (Phys. Rev. B 90, 075202), on each method's anharmonic curves. All take HSE06's electron–phonon coupling with the bands within 26 meV of the edge, uncorrected for the cell's charge, and a point charge's Sommerfeld factor at HSE06's harmonic mean mass. That analysis is by our own code. There is no spin–orbit coupling, dispersion term, vibrational entropy or narrowing of the gap by vibrations.", "lab_check": {"result": "This kind missed most of the marks that were set before it was compared with measurements. Only its levels passed. The figures are HSE06's, mostly for Si, Ge and GaN, and no gate oxide or silicon nitride was checked.", "levels": "Passed in HSE06 and DD-r²SCAN, and missed in the other two. 55 of 57 were found, and missed by 0.13 eV on average (10% of the gap), and by up to 0.67. DD-r²SCAN's missed by 0.13, HISS's by 0.18 and r²SCAN's by 0.28. Differences within a host missed by 0.14 eV, which is 90% of their mean size, though those over 0.2 eV had the right sign in 93% of pairs. The only three in oxides (Ga₂O₃ and ZnO) were all about 0.4 eV too shallow (34 to 71% of their depth). HSE06's gaps of GaN and AlN are 8% too narrow, and the other hybrids' 5 to 16% too wide. Oxides' gaps may be further off.", "relaxation_energies": "Missed. 20 were too large by 0.17 eV on average (53% of the measured mean), as an offset and not a factor, and the other hybrids' were larger still. In GaN about 0.07 eV of that comes from how the measured ones are defined. Changes within a host were good to 28%, and those over 0.1 eV had the right sign in 96% of pairs. Ten phonon energies were 37% too low, largely as they leave out the ions beyond the cell.", "light": "Missed. All 16 energies were too low, by 0.45 eV on average (17%; DD-r²SCAN's missed by 12% and HISS's by 11%) and by up to 1.3 in ZnO, though changes over 0.2 eV within a host all had the right sign. Ten widths in GaN were within 11% on average, but their order was unreliable.", "cross_sections": "Missed badly. 30 of 44 got a value. The 16 that release under three times their relaxation energy were off by a median factor of 10, and by up to 10⁵. The other 14 were off by a median factor of about 6,000, and by up to 10¹⁰ or more, nearly all too low, as were all 7 at attractive centres.", "barriers": "Missed. The cross-sections' own had a value for only 11, which missed by 0.02 eV on average, or as much as their size. Of the 16 classical barriers on the curves, 8 were under 0.1 eV, and the rest were 0.12 to 2.3 eV. So a high barrier or a small cross-section here doesn't show that the real capture is slow."}, "known_error": "A random sample, of 69 levels of 25 defects, was repeated in HSE06 in a cell about twice as large, at one k-point. In gaps over 2 eV the levels moved by 0.3% of the gap on average, the relaxation energies by 1.5% of their mean and the barriers by 5% of theirs. In narrower gaps those were 1.3%, 7% and 27%, the last mostly in a few cases. Cross-sections typically moved under twofold, but at worst by over 10⁵ (in Ge). By the later, fuller set of those repeats, about one in nine distances between the minima, and one in seven Huang–Rhys factors, moved by 10% or more. Searching 26 crossings in all coordinates changed their barriers by about 20% of their mean, and lowered 5 by over 0.1 eV. In a small cell, VASP's HSE06 repeated 172 sums of the two relaxation energies to 0.3% of their mean in the wider gaps, and to 0.5% in the narrower. In one more it ended in another electronic state, and was 55% higher. A barrier that rests on an extended curve is rough. Searching 61 defects again, with three times the random moves, found a lower state at 7 of their 183 stable charges (4%).", "definitions": "Q is the mass-weighted distance along the straight line from the higher charge's minimum (x = 0) to the lower's (x = 1). A charge's relaxation energy is its energy at the other's structure above its own minimum. Its phonon energy is from the cell's curvature along Q about that minimum, and its Huang–Rhys factor counts the phonons in its relaxation. A barrier on the curves is the least classical energy at which the two states meet, with the carrier at its band's edge. Tunnelling or a crossing off the line can make a real activation energy far lower, and a repulsive centre's field adds to it. Marcus's is (released − λ)²/4λ, for the mean relaxation energy λ, where the two are within twofold. A capture is inverted if it releases more than the final charge's relaxation energy. Light's energies are vertical ones, between the level and that band's edge. They're given where they lie in the gap and both charges keep the carrier on the defect, and don't show that it glows. A width is at half height, for a Gaussian. It takes one vibration along the line for all those in the cell, and so is narrower than they would give wherever soft and stiff ones both take part. A cross-section is for direct capture by many phonons alone, into one final structure, and is the coefficient over √(3kT/m), with the density-of-states mass. It leaves out capture through excited or hydrogen-like states, other vibrations, Auger capture and light, so a real one can be far larger. The carrier is taken to be in its band, though many oxides trap holes by themselves. A host's atom between the sites, with an empty site beside it, has sometimes just swung aside by about 1 Å, with its bonds whole. A small v is a vacancy.", "notes_with_values_in_HSE06_unless_they_name_another_method": ["In this host HSE06 traps a hole with no defect, about 0.35 eV from its band's edge. So a defect binds one only by as much as its level is deeper than that.", "Some of these results are doubtful; see the notes after them."], "band_gap_eV": {"HSE06": 5.62, "DD-r²SCAN": 6.33, "HISS": 6.49, "r²SCAN": 4.47}, "level_above_valence_band_eV": {"HSE06": 0.66, "DD-r²SCAN": 1.02, "HISS": 1.08, "r²SCAN": 0.06}, "distance_between_the_minima_u½Å": {"HSE06": 3.08, "DD-r²SCAN": 3.09, "HISS": 3.15, "r²SCAN": 2.69}, "longest_move_of_an_atom_Å": {"HSE06": 0.27, "DD-r²SCAN": 0.28, "HISS": 0.29, "r²SCAN": 0.24}, "part_of_each_relaxation_energy_from_ions_beyond_the_cell_eV": 0.29, "states": [{"charge": 1, "net_spin_μB": 1, "structure_in_HSE06": "One H lies between the sites, with 1 O at 0.97 Å. One La lies on a 7-fold site of Hf, with 8 O at 2.30 to 2.95 Å and 1 H at 2.92 Å. Those two atoms are 2.92 Å apart.", "relaxation_is_a_rough_one_from_an_extended_curve_in": "HSE06, DD-r²SCAN and r²SCAN", "relaxation_energy_eV": {"HSE06": 1.1, "DD-r²SCAN": 1.2, "HISS": 1.32, "r²SCAN": 0.74}, "phonon_energy_meV": {"HSE06": 31, "DD-r²SCAN": 32, "HISS": 33, "r²SCAN": 25}, "Huang_Rhys_factor": {"HSE06": 30.0, "DD-r²SCAN": 32.0, "HISS": 35.0, "r²SCAN": 22.0}}, {"charge": 0, "net_spin_μB": 0, "structure_in_HSE06": "One H lies between the sites, with 1 O at 0.97 Å. One La lies on a 7-fold site of Hf, with 8 O at 2.21 to 2.95 Å and 1 H at 2.90 Å. Those two atoms are 2.90 Å apart.", "relaxation_energy_eV": {"HSE06": 1.57, "DD-r²SCAN": 1.62, "HISS": 1.75, "r²SCAN": 1.18}, "phonon_energy_meV": {"HSE06": 33, "DD-r²SCAN": 33, "HISS": 34, "r²SCAN": 31}, "Huang_Rhys_factor": {"HSE06": 43.0, "DD-r²SCAN": 44.0, "HISS": 47.0, "r²SCAN": 32.0}}], "electron_capture": {"reaction": "La_Hf–H_i(+1) + e⁻ → La_Hf–H_i(0)", "centre": "attractive", "energy_released_eV": {"HSE06": 4.96, "DD-r²SCAN": 5.31, "HISS": 5.42, "r²SCAN": 4.41}, "Marcus's_barrier_eV": {"HSE06": 2.47, "DD-r²SCAN": "over 2.5", "HISS": 2.45, "r²SCAN": "over 2.5"}, "emitted_light_eV": {"HSE06": 3.39, "DD-r²SCAN": 3.69, "HISS": 3.67, "r²SCAN": 3.22}, "its_width_at_0_K_eV": {"HSE06": 0.64, "DD-r²SCAN": 0.65, "HISS": 0.68, "r²SCAN": 0.59}, "doubts_on_the_cross_section": "In HSE06 the capture releases over three times its relaxation energy, where one vibration gives far too little, and other routes usually take over. An attractive centre often captures much faster through its hydrogen-like states.", "direct_multiphonon_cross_section_at_300_K_cm²": {"HSE06": "under 1e-24", "DD-r²SCAN": "under 1e-24", "HISS": "under 1e-24", "r²SCAN": "under 1e-24"}, "in_HSE06": {"coupling_eV_per_u½Å": 0.026, "coupling_taken_at": "La_Hf–H_i(+1)", "Sommerfeld_factor_at_300_K": 9.2}}, "hole_capture": {"reaction": "La_Hf–H_i(0) + h⁺ → La_Hf–H_i(+1)", "centre": "neutral", "energy_released_eV": {"HSE06": 0.66, "DD-r²SCAN": 1.02, "HISS": 1.08, "r²SCAN": 0.06}, "barrier_rests_on_an_extended_curve_in": "HSE06, DD-r²SCAN and r²SCAN", "barrier_on_the_curves_eV": {"HSE06": 0.06, "DD-r²SCAN": 0.01, "HISS": 0.02}, "Marcus's_barrier_eV": {"HSE06": 0.09, "DD-r²SCAN": 0.03, "HISS": 0.03, "r²SCAN": 0.21}, "absorbed_light_that_frees_the_carrier_eV": {"HSE06": 2.23, "DD-r²SCAN": 2.64, "HISS": 2.83, "r²SCAN": 1.24}, "doubts_on_the_cross_section": "A value over 1.7e-14 cm² passes what s-wave scattering allows at 300 K, so it only shows that the capture is very fast.", "direct_multiphonon_cross_section_at_300_K_cm²": {"HSE06": 3.8e-15, "DD-r²SCAN": 2.1e-14, "HISS": 1.7e-14, "r²SCAN": 3.4e-17}, "its_range_among_the_hybrids_in_decades": 0.7, "in_HSE06": {"coupling_eV_per_u½Å": 0.03, "coupling_taken_at": "La_Hf–H_i(+1)", "Sommerfeld_factor_at_300_K": 1.0, "coefficient_at_300_K_cm³_per_s": 2.8e-08, "cross_section_cm²": {"150 K": 3.4e-15, "450 K": 4.1e-15}, "its_activation_energy_near_300_K_eV": 0.01}}, "agreement_between_methods": {"the_level_lies": {"in the gap's lower half": "HSE06, DD-r²SCAN, HISS and r²SCAN"}, "the_lower_barrier_on_the_curves_is": {"the hole's": "HSE06, DD-r²SCAN, HISS and r²SCAN"}, "the_electron's_capture_is": {"inverted": "HSE06, DD-r²SCAN, HISS and r²SCAN"}, "the_hole's_capture_is": {"not inverted": "HSE06, DD-r²SCAN, HISS and r²SCAN"}, "range_of_λ_among_the_hybrids_as_percent_of_its_mean": 14}, "atoms_in_HSE06": {"orbital_that_takes_the_carrier": "By Löwdin's projections at x = 0.5 and one k-point, which can make like atoms differ, it has 41% on O5 (mostly p), 30% on O11 (mostly p) and 6% on La1 (mostly p), and 12% on the half of the atoms that is furthest from the defect.", "bonds_and_near_distances_that_change_most_Å_from_+1_to_0": ["O5–O11 2.08 → 2.41", "O11–Zr3 2.202 → 2.072", "O13–Zr2 2.164 → 2.267", "O5–La1 2.309 → 2.214", "Zr2–O5 2.103 → 2.009", "Hf2–O14 2.046 → 2.118", "O5–Hf2 2.100 → 2.046"], "columns": "atom | place at x = 0, in Å from the defect's middle | move to x = 1, in Å | moments at x = 0 and 1, in μB | Bader charges likewise", "nearest_atoms": ["H1 | 0.04 -1.45 -0.17 | 0.01 -0.02 0.00 | 0.00 0.00 | 0.58 0.58", "La1 | -0.04 1.45 0.17 | 0.01 -0.04 0.01 | 0.05 0.00 | 2.20 2.18", "O1 | -0.69 -2.02 -0.46 | 0.00 -0.01 0.00 | 0.00 0.00 | -1.32 -1.32", "O2 | 1.20 -0.20 -1.17 | 0.01 -0.02 0.00 | 0.00 0.00 | -1.39 -1.40", "O3 | 1.84 -2.78 -0.51 | 0.00 -0.01 0.01 | 0.00 0.00 | -1.38 -1.38", "O4 | -1.42 0.19 1.50 | -0.01 -0.03 0.02 | 0.00 0.00 | -1.37 -1.37", "O5 | -0.84 3.46 -0.64 | -0.07 -0.24 -0.11 | 0.48 0.00 | -1.04 -1.35", "O6 | 1.93 2.41 -0.68 | 0.02 -0.01 0.00 | 0.00 0.00 | -1.36 -1.36", "O7 | 0.68 2.36 2.22 | 0.01 -0.01 0.02 | 0.00 0.00 | -1.34 -1.35", "Zr1 | -0.22 -0.99 -2.52 | -0.01 0.00 0.00 | 0.00 0.00 | 2.72 2.72", "O8 | 1.36 -0.10 1.47 | 0.03 -0.04 0.03 | 0.01 0.00 | -1.37 -1.38", "O9 | -1.61 0.16 -1.21 | -0.02 -0.03 0.01 | 0.00 0.00 | -1.38 -1.38", "Hf1 | 0.16 -3.89 0.19 | -0.01 -0.01 0.00 | 0.00 0.00 | 2.77 2.77", "O10 | 0.61 -2.77 1.97 | 0.00 -0.01 0.00 | 0.00 0.00 | -1.37 -1.37", "Hf2 | -2.67 4.05 0.21 | 0.11 0.03 -0.10 | 0.00 0.00 | 2.78 2.78", "Zr2 | -0.18 4.07 -2.54 | -0.07 -0.02 0.09 | 0.00 0.00 | 2.72 2.73", "O11 | -1.49 5.38 -1.09 | -0.02 0.14 -0.05 | 0.38 0.00 | -1.14 -1.38", "O12 | 4.52 3.02 -0.56 | 0.00 0.00 0.01 | 0.00 0.00 | -1.37 -1.37", "O13 | 1.37 5.01 -3.71 | 0.00 0.01 0.02 | 0.00 0.00 | -1.39 -1.39", "O14 | -3.96 5.04 1.46 | 0.03 -0.02 -0.03 | 0.00 0.00 | -1.38 -1.39", "Zr3 | -2.92 6.40 -2.41 | 0.03 0.00 0.01 | 0.02 0.00 | 2.74 2.74"]}, "curves_in_HSE06": {"columns": "x | Q in u½Å | the cell's energy in eV above its own minimum, of La_Hf–H_i(+1) | of La_Hf–H_i(0). Brackets mark a point that the curve leaves out, as one charge's electrons are changing their state there or before it, and a dash one that wasn't obtained.", "points": ["-1.40 | -4.32 | 2.605 | (7.734)", "-1.05 | -3.25 | 1.414 | 5.745", "-0.71 | -2.20 | 0.619 | 3.955", "-0.38 | -1.17 | 0.164 | 2.505", "0.00 | 0.00 | 0.000 | 1.286", "0.25 | 0.77 | 0.063 | 0.711", "0.50 | 1.54 | 0.236 | 0.311", "0.75 | 2.31 | 0.477 | 0.077", "1.00 | 3.08 | (0.692) | 0.000", "1.34 | 4.12 | (0.861) | 0.135", "1.71 | 5.28 | – | 0.595", "2.10 | 6.46 | – | 1.397", "2.50 | 7.71 | – | 2.599"]}, "host_crystal": {"primitive_cell_Å": ["0.0000 5.0511 0.0000", "-0.0077 0.0000 5.0781", "5.2654 0.0000 -0.0080"], "supercell_matrix": [[-2, 1, -1], [1, -2, -1], [-1, -2, 1]], "nearest_image_Å": 12.5, "means_over_directions_in_r²SCAN": {"optical_permittivity": 4.88, "static_permittivity": 23.6, "mean_longitudinal_optical_phonon_meV": 83}, "masses_of_one_band_and_valley_in_HSE06": {"electron": {"density_of_states": 1.8, "harmonic_mean": 1.8}, "hole": {"density_of_states": 2.5, "harmonic_mean": 1.7}}}, "notes_on_the_results": {"notes_with_values_in_HSE06_unless_they_name_another_method": ["The search for starts, in HSE06 or r²SCAN, met a state well under its own lowest La_Hf–H_i(+1), at this charge or another, in which the host had rearranged further or another defect had formed. That state wasn't taken as a start.", "This La_Hf–H_i(0) lies 0.03 eV above the lowest that was found at that charge. The level between the two charges' lowest states is at 0.63 eV from the valence band's edge.", "With no defect, this host traps two holes in HSE06 as an O–O bond, and this level is little deeper than that, if at all. "]}, "run_times": ["HSE06 relaxation and search for lower electronic states in our DFT code, 3 runs (145 atoms): 28 to 36 s each on one H100.", "HSE06 in our DFT code: both charges' relaxations, the points of both curves, and the searches for lower electronic states (145 atoms): 220 s on one H100.", "HSE06 relaxation of the perfect supercell, and band edges in the primitive cell, in our DFT code (144 atoms): 24 s on one H200.", "HSE06 electron–phonon couplings with the band edges in our DFT code (145 atoms): 150 s on one H100.", "DD-r²SCAN in our DFT code: both charges' relaxations, the points of both curves, and the searches for lower electronic states (145 atoms): 356 s on one H100.", "DD-r²SCAN relaxation of the perfect supercell, and band edges in the primitive cell, in our DFT code (144 atoms): 24 s on one H200.", "HISS in our DFT code: both charges' relaxations, the points of both curves, and the searches for lower electronic states (145 atoms): 429 s on one H100.", "HISS relaxation of the perfect supercell, and band edges in the primitive cell, in our DFT code (144 atoms): 34 s on one H200.", "r²SCAN in our DFT code: both charges' relaxations, the points of both curves, and the searches for lower electronic states (145 atoms): 1,036 s on 32 vCPUs (AMD EPYC 9755).", "r²SCAN relaxation of the perfect supercell, and band edges in the primitive cell, in our DFT code (144 atoms): 17 s on 32 vCPUs (AMD EPYC)."]}